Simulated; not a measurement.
{"formula": "SrCaZnSb2", "space_group": "Cmc2_1", "property": "Seebeck coefficient against doping and temperature", "of": {"carriers": "holes"}, "method": {"name": "Boltzmann equation at a constant relaxation time, on HSE06's bands with spin–orbit coupling, as our own script fitted them to its levels and r²SCAN's", "program": "The DFT code and BoltzTraP2 26.3.1", "known_error": "In our tests on 16 doped crystals with gaps under 1 eV in r²SCAN, it missed 66 measured coefficients by 20 μV/K in the median, and nine in ten by under 70. Our checks add no k-points between the lines that a note describes, so a value can occasionally be off by several times what they show, above all where many bands cross near an edge, as in a supercell."}, "notes": ["Each mass is that of one parabolic band with as many holes and the same conductivity or Seebeck coefficient. Those are of the holes alone, and count the undoped crystal's own among them.", "The values without an axis are for grains of all orientations side by side.", "While one sign of carrier conducts, the coefficient depends on how the relaxation time changes with energy, and not on its length. The second set of values has scattering in proportion to the density of states, which in doped crystals missed measurements by more, nearly always falling short, and sometimes had the wrong sign.", "Doping only moves the Fermi level in the static crystal's bands, which is crude at 10²¹ per cm³. Phonon drag and polarons are left out, and whether the crystal can be so doped or so heated isn't calculated.", "The remaining notes are on the crystal's structure and ground state.", "With spin–orbit coupling a gap in r²SCAN+rVV10 is usually too narrow, so it needn't be nearer the real one than the gap without."], "caution": "Some of these results are doubtful; see the notes after them.", "values": {"net_doping_per_cm3": [1e+18, 1e+19, 1e+20, 1e+21], "seebeck_coefficient_microvolt_per_K": {"300 K": [340, 158, 62, null], "600 K": [355, 254, 114, null], "900 K": [34, 274, 158, null]}, "seebeck_coefficient_with_scattering_by_density_of_states_microvolt_per_K": {"300 K": [291, 109, 20, null], "600 K": [308, 182, 46, null], "900 K": [31, 198, 77, null]}, "seebeck_coefficient_by_axis_microvolt_per_K": {"a": {"300 K": [362, 177, 75, null], "600 K": [232, 281, 132, null], "900 K": [-179, 230, 177, null]}, "b": {"300 K": [349, 169, 72, null], "600 K": [412, 274, 123, null], "900 K": [202, 312, 162, null]}, "c": {"300 K": [331, 147, 47, null], "600 K": [396, 234, 96, null], "900 K": [243, 283, 142, null]}}, "conductivity_over_relaxation_time_1e18_per_ohm_m_s": {"300 K": [0.1, 0.96, 7.2, null], "600 K": [0.1, 0.84, 6.9, null], "900 K": [0.37, 0.81, 6.5, null]}, "conductivity_over_relaxation_time_by_axis_1e18_per_ohm_m_s": {"a": {"300 K": [0.057, 0.59, 6.3, null], "600 K": [0.081, 0.6, 6.2, null], "900 K": [0.53, 0.72, 6.0, null]}, "b": {"300 K": [0.058, 0.56, 5.5, null], "600 K": [0.062, 0.55, 5.3, null], "900 K": [0.2, 0.55, 4.9, null]}, "c": {"300 K": [0.19, 1.7, 9.7, null], "600 K": [0.16, 1.4, 9.2, null], "900 K": [0.38, 1.2, 8.4, null]}}, "undoped_seebeck_coefficient_microvolt_per_K": {"300 K": -15, "600 K": -42, "900 K": -47}, "undoped_seebeck_coefficient_with_scattering_by_density_of_states_microvolt_per_K": {"300 K": null, "600 K": 12, "900 K": -33}, "undoped_seebeck_coefficient_by_axis_microvolt_per_K": {"a": {"300 K": -553, "600 K": -322, "900 K": -241}, "b": {"300 K": 226, "600 K": 151, "900 K": 134}, "c": {"300 K": 542, "600 K": 282, "900 K": 194}}, "undoped_conductivity_over_relaxation_time_1e18_per_ohm_m_s": {"300 K": 0.00035, "600 K": 0.053, "900 K": 0.37}, "undoped_conductivity_over_relaxation_time_by_axis_1e18_per_ohm_m_s": {"a": {"300 K": 0.00049, "600 K": 0.08, "900 K": 0.59}, "b": {"300 K": 0.00016, "600 K": 0.025, "900 K": 0.18}, "c": {"300 K": 0.0004, "600 K": 0.054, "900 K": 0.34}}, "undoped_carriers_of_each_sign_per_cm3": {"300 K": 1700000000000000.0, "600 K": 2.9e+17, "900 K": 2.2e+18}, "fermi_level_below_the_valence_band_top_eV": {"300 K": [-0.04, 0.04, 0.2, null], "600 K": [-0.13, -0.01, 0.18, null], "900 K": [-0.19, -0.08, 0.15, null]}, "conductivity_mass_in_electron_masses": {"300 K": [0.28, 0.29, 0.39, null], "600 K": [0.33, 0.34, 0.41, null], "900 K": [0.38, 0.38, 0.44, null]}, "seebeck_mass_in_electron_masses": {"300 K": [0.3, 0.3, 0.45, null], "600 K": [0.34, 0.35, 0.45, null], "900 K": [0.4, 0.41, 0.47, null]}, "highest_power_factor_over_relaxation_time_1e10_W_per_m_K2_s": {"300 K": 2.8, "600 K": 9.1, "900 K": 17}, "doping_at_that_power_factor_per_cm3": {"300 K": 1e+20, "600 K": 1e+20, "900 K": 2e+20}, "seebeck_coefficient_at_that_power_factor_microvolt_per_K": {"300 K": 57, "600 K": 99, "900 K": 122}, "with_a_coefficient_of_at_least_100_microvolt_per_K": {"highest_power_factor_over_relaxation_time_1e10_W_per_m_K2_s": {"300 K": 2.4, "600 K": 9.1}, "doping_at_that_power_factor_per_cm3": {"300 K": 1e+19, "600 K": 1e+20}, "seebeck_coefficient_at_that_power_factor_microvolt_per_K": {"300 K": 145, "600 K": 100}}, "gap_of_these_bands_eV": 0.42}, "structure": {"cell": {"a": 4.585, "b": 17.621, "c": 7.234}, "sites": [["Sr", "4a", 0, 0.202, 0], ["Ca", "4a", 0, 0.0168, 0.282], ["Zn", "4a", 0, 0.41, 0.1233], ["Sb", "4a", 0, 0.1629, 0.5261], ["Sb", "4a", 0, 0.4365, 0.5027]], "relaxed_in": "r²SCAN+rVV10", "starting_structure": "a calculated one from the Open Quantum Materials Database"}, "ground_state": {"method": "r²SCAN+rVV10", "program": "dft", "energy_above_hull_meV_per_atom": 0, "magnetic_order": "none"}, "notes_on_the_results": {"notes": ["The bands are r²SCAN's, corrected by a fit to HSE06's own levels at 42 k-points. Near the edges the fit misses a point that is left out of it by about 2 meV, on average.", "The bands have a gap of 0.42 eV, against a gap of 0.27 eV in r²SCAN with spin–orbit coupling.", "Within 0.3 eV of their top, the valence bands have maxima at Γ (one valley) and at Γ (one valley, 0.15 eV lower).", "The sums count the calculated bands' states within 1.2 eV of the band edges, with BoltzTraP2's limit on the Fermi function's argument (fd._FD_XMAX) set to 60. For the second set, our script finds the mean squared velocity at each energy in bins of 0.005 meV, on up to eight randomly shifted k-meshes.", "BoltzTraP2 interpolated the bands from 545 k-points that symmetry leaves distinct, and misses further points near the edges by about 1 meV. The crystal's lattice planes lie up to 8.8 Å apart, so each k-point near a band edge was put on a line of 16 across the zone, at right angles to those planes. As a check, the sums were repeated with lines of half as many, and with a Fourier series that is smoother from one line to the next, each time with other random shifts. That changes the given tables of Seebeck coefficients and conductivities by 5% or less, with a coefficient's size taken as at least 86 μV/K and at most 500. Any that it changes by over 5%, or doesn't give, is null, as is an axis's coefficient wherever its conductivity is. So is any mass or power factor that rests on one, or itself changes by over 10%, or whose best doping isn't settled.", "The undoped crystal's own electrons and holes change the coefficient by 10 μV/K or more up to 10¹⁸ per cm³ at 600 K and up to 10¹⁹ at 900 K, and the second set's often at heavier doping and lower temperature too. Those values hang on the gap, and on giving electrons and holes the same relaxation time.", "The undoped values hang on the gap, and the coefficient above all on the assumption that electrons and holes have the same relaxation time. At 600 K the two sets disagree even in its sign, so the bands alone don't settle it. At 300 K they hold only for a perfect crystal, since a real one's defects can outnumber so few carriers.", "A Seebeck coefficient is also null where the Fermi level would lie over 0.5 eV beyond the gap, which wasn't calculated.", "The highest power factor is sought among the dopings of 10¹⁷ to 10²¹ per cm³ that give the coefficient the carriers' own sign, and leave the Fermi level within 0.5 eV of the gap. At 300 and 600 K its coefficient is under 100 μV/K in size, so the carriers' own conduction of heat would leave a poor thermoelectric.", "The remaining notes are on the crystal's structure and ground state.", "In r²SCAN+rVV10, a gap as narrow as this crystal's is often half the real one, or less."]}, "run_times": {"this_property": ["r²SCAN single point, 2 runs (10 atoms): 10 s (36 k-points) and 39 s (160 k-points) on 4 vCPUs (AMD EPYC).", "r²SCAN single point with band energies (10 atoms, 120 k-points, bands at 102 k-points): 18 s on 16 vCPUs (AMD EPYC).", "r²SCAN single point with band energies, 3 runs (10 atoms, 120 k-points): from 39 s (bands at 14 k-points) to 41 s (bands at 18 k-points) on 4 vCPUs (AMD EPYC), summing to 2.0 min.", "r²SCAN+SOC single point with band energies, 6 runs (10 atoms, 80 k-points): from 20 s (bands at 12 k-points) to 51 s (bands at 86 k-points) on 16 vCPUs (AMD EPYC), summing to 3.7 min.", "Gaussian-process model of a hybrid's correction to the bands, 3 runs: 1 to 2 s each on 4 vCPUs (AMD EPYC), summing to 5 s.", "HSE06+SOC single point with band energies, 4 runs (10 atoms, 36 k-points, light settings): from 97 s (bands at 6 k-points) to 2.0 min (bands at 9 k-points) on 32 vCPUs (AMD EPYC), summing to 7.0 min.", "r²SCAN+SOC single point with band energies, 3 runs (10 atoms, 80 k-points): from 2.8 min to 3.0 min (both of those: bands at 111 k-points) on 16 vCPUs (Intel Xeon), summing to 8.6 min.", "BoltzTraP2, band interpolation and Boltzmann transport, 3 runs (10 atoms, 12 bands): from 30 s to 46 s (both of those: 545 irreducible k-points) on 4 vCPUs (Intel Xeon), summing to 2.0 min.", "BoltzTraP2, band interpolation and search for valleys (10 atoms, 12 bands, 217 irreducible k-points): 14 s on 4 vCPUs (Intel Xeon).", "Together these used 7.4 vCPU-hours."]}}